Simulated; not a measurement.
{"material": "A free film of tetragonal (P4₂/nmc) HfO2 with (110) faces, 6 layers of cations thick, at its crystal's own lattice, with 1 × (O replaced by 2 F) on each face of the cell", "series": ["A free film of tetragonal (P4₂/nmc) HfO2 with (110) faces, 6 layers of cations thick, at its crystal's own lattice, with both faces ended alike. What changes is the ending.", "A free film of HfO2 with faces that come from the fluorite cube's {100}, 6 layers of cations thick, at its crystal's own lattice, with 1 × (O replaced by 2 F) on each face of the cell. What changes is the phase and its face.", "A free film of a compound in the phase tetragonal (P4₂/nmc) with (110) faces, 6 layers of cations thick, at its crystal's own lattice, with 1 × (O replaced by 2 F) on each face of the cell. What changes is the compound.", "A free film of tetragonal (P4₂/nmc) HfO2 with (110) faces, 6 layers of cations thick, at its crystal's own lattice, with n × (O replaced by 2 F) on each face of the cell. What changes is the number n."], "method": "Plane-wave PAW DFT in VASP 6.6.1, with static nuclei and a 600 eV cutoff, on a neutral periodic film of Hf12O22F4 with 14 Å of vacuum and a dipole correction. It was cut from the crystal's r²SCAN+rVV10 structure (indexed on a cell of 3.565, 3.565 and 5.157 Å at 90.0°, 90.0° and 90.0°), with a face of 5.042 × 5.157 Å at 90.0°. Energies are on a 2×2 k-mesh that is shifted off Γ. Levels are on a 2×2 one with Γ, which can miss a band's edge, and so are HSE06's energies, as differences from r²SCAN+rVV10's. One-shot HSE06 is HSE06's energy and levels on r²SCAN+rVV10's orbitals, without self-consistency. There is no vibrational energy, substrate or electrode. The learned potential PET-MAD, with an electrostatic term of ours, relaxed 429 arrangements of a face on 1 cut of the crystal, with the inside held, and then 48 whole films. It also relaxed 4 starts made from the forms that like films take at another thickness or strain, in a smaller cell or in a like compound. With steps from PET-MAD, r²SCAN+rVV10 relaxed 6 structures, and this is the lowest that keeps the phase. The others ended +0.03, +0.06, -1.38, -2.45 and -2.60 eV from it. No larger cell was searched, and no other phase unless this film or a like one fell into it. Every atom was free, with no symmetry. The other functionals' values are single points on that structure and on its crystal's. By our own marks, a film keeps its phase if at most a twentieth of its middle layers' bonds break, as few are new, and as vectors they lie within 0.3 Å of the crystal's on average, and keep 40% of the differences between their lengths. A bond that moves by over 1.2 Å counts as broken.", "known_errors": ["We have no measured energy for this sort of ending.", "The crystals' ionisation energies in HSE06, one-shot or self-consistent, against 9 from photoemission on oxides and GaN: 7% off on average (our mark is 10%), and 3 are too large in size; the changes between them are 71% off (mark 50%), and 24 of 27 go the right way. This missed our marks.", "A search with twice the effort, from another seed, found a lower form, by over 0.02 J/m², in 3 of 34 films with an ending or moved ions that keep their phase. The largest gain was 0.09 J/m², or 8% of their mean surface energy.", "The records give the forms so found, but a film with no such start may have missed as much.", "In PBEsol, Quantum ESPRESSO's energies for each area differ from VASP's by 1.1% on average, in 82 of our bare films.", "On average over the 348 of our bare HfO2 films that had both, one-shot HSE06 differs from self-consistent HSE06 by 0.3% in the energy for each area, +0.05 eV (+0.6%) in the ionisation energy and +0.13 eV (+2.5%) in the gap.", "Another code, our DFT code, with its own PAW files, puts the polar, antipolar and tetragonal crystals' r²SCAN+rVV10 energies over the monoclinic's within 2.1 meV per cation of VASP's, and within 3.5%."], "doubts": ["Some of these results are doubtful; see the notes after them."], "thickness_at_the_crystal's_density_nm": 1.51, "r²SCAN+rVV10_phase": "Of the 48 bonds that its middle has as cut, it has broken 0, and it has made 0 new. As vectors they lie 0.14 Å from the crystal's, and have 90% of the differences between their lengths. The coordination there is 6.6. So it keeps its phase. It is only metastable, as another film that was found lies 2.60 eV a cell (217 meV per cation) lower in r²SCAN+rVV10, at the same lattice. Of the 48 bonds that that one's middle has as cut, it has broken 8, and it has made 0 new. As vectors they lie 0.82 Å from the crystal's, and have 71% of the differences between their lengths. The coordination there is 6.7. So it has left its phase, as it was cut. Of the compound's crystals that we calculated, each turned and strained to fit, the nearest to its middle is monoclinic (P2₁/c), with the atoms a root-mean-square 0.05 Å off, and the next is non-polar orthorhombic (Pbcn), at 0.40 Å.", "energies": {"about": "The film's energy over that of its crystal and the gases, for the area of its two faces, so it's their mean. The cell takes up 4 HF and gives off 2 H2O, as free molecules at 0 K.", "surface_energy_J_per_m2": {"r²SCAN+rVV10": 0.537, "r²SCAN": 0.312, "PBEsol": 0.376, "LDA": 0.459, "one-shot HSE06": 0.308, "HSE06": 0.306, "spread_as_percent_of_the_main_value": 43}, "the_compound's_usual_phase": "monoclinic (P2₁/c)", "the_film's_energy_over_that_phase's_crystal_and_the_gases_meV_per_cation": {"r²SCAN+rVV10": 273.1, "r²SCAN": 231.9, "PBEsol": 236.5, "LDA": 238.8, "one-shot HSE06": 238.7, "HSE06": 237.4}, "its_own_crystal's_part_of_that_meV_per_cation": {"r²SCAN+rVV10": 127.8, "r²SCAN": 147.5, "PBEsol": 134.8, "LDA": 114.6, "one-shot HSE06": 155.5, "HSE06": 154.7}, "coverage": "3.85 × (O replaced by 2 F) per nm²", "energy_of_the_change_from_the_bare_film_eV": {"for": "each (O replaced by 2 F)", "r²SCAN+rVV10": -2.838, "r²SCAN": -2.74, "PBEsol": -2.512, "LDA": -2.912, "one-shot HSE06": -2.529, "HSE06": -2.526, "methods_agree_on_the_sign": "yes"}}, "r²SCAN+rVV10_stress": {"about": "The film's stress beyond its crystal's, as the mean of its two faces. It's positive where a face would shrink, and x is along the cell's first axis.", "surface_stress_N_per_m": {"xx": 0.61, "yy": 2.3, "xy": -0.03}}, "levels_eV": {"the_top's_vacuum_over_the_bottom's": {"r²SCAN+rVV10": 0.05, "r²SCAN": 0.05, "PBEsol": 0.04, "LDA": 0.04, "HSE06": 0.06}, "about_the_edges": "Against the vacuum beside each face. The film's own edges are its last filled and first empty levels, wherever in the film they lie. The crystal's edges are those of the bulk, placed by the mean potential at the middle layers' cations, so they leave out surface states and confinement.", "the_film's_own_edges": {"r²SCAN+rVV10": {"top": {"ionisation_energy": 8.27, "electron_affinity": 3.6}, "bottom": {"ionisation_energy": 8.22, "electron_affinity": 3.55}, "gap": 4.67}, "one-shot HSE06": {"top": {"ionisation_energy": 9.06, "electron_affinity": 3.12}, "bottom": {"ionisation_energy": 9.0, "electron_affinity": 3.06}, "gap": 5.94}, "HSE06": {"top": {"ionisation_energy": 9.06, "electron_affinity": 3.28}, "bottom": {"ionisation_energy": 9.0, "electron_affinity": 3.22}, "gap": 5.78}}, "the_crystal's_edges": {"r²SCAN+rVV10": {"top": {"ionisation_energy": 8.68, "electron_affinity": 3.51}, "bottom": {"ionisation_energy": 8.62, "electron_affinity": 3.45}, "gap": 5.17}, "one-shot HSE06": {"top": {"ionisation_energy": 9.39, "electron_affinity": 3.04}, "bottom": {"ionisation_energy": 9.33, "electron_affinity": 2.99}, "gap": 6.34}, "HSE06": {"top": {"ionisation_energy": 9.47, "electron_affinity": 3.23}, "bottom": {"ionisation_energy": 9.41, "electron_affinity": 3.17}, "gap": 6.24}}, "change_in_the_crystal's_ionisation_energy_from_the_bare_film_as_the_faces'_mean": {"r²SCAN+rVV10": 0.35, "one-shot HSE06": 0.35, "HSE06": 0.4, "methods_agree_on_the_sign": "yes"}}, "r²SCAN+rVV10_structure": {"about": "Coordinations are Hoppe's effective ones, with their weighted bond lengths. An anion's charge is Bader's, with its hydrogens'. A face's anions are those down to 1.2 Å under its outer layer of cations.", "space_group_within_0.05_A": "P1", "its_cut_leaves_two_like_faces": true, "the_crystal": {"coordination": 6.8, "bond_A": 2.143, "bader_charge_e": 2.67, "anions": ["8 O on 4 cations at 2.21 Å, -1.33 e"]}, "layers_of_cations_from_the_top": {"coordination": [6.1, 7.0, 6.5, 6.6, 7.0, 6.2], "bond_A": [2.085, 2.156, 2.132, 2.139, 2.158, 2.094], "bader_charge_e": [2.67, 2.67, 2.66, 2.67, 2.67, 2.68]}, "spacings_between_them_A": [2.583, 2.522, 2.533, 2.521, 2.582], "their_changes_from_the_crystal's_percent": [2.5, 0.0, 0.5, 0.0, 2.4], "each_face's_anions_and_any_foreign_ones_inside": {"top": ["2 F on 2 cations at 2.13 Å, -0.75 e", "1 O on 2 cations at 1.95 Å, -1.18 e", "1 O on 3 cations at 2.12 Å, -1.34 e"], "bottom": ["2 F on 2 cations at 2.13 Å, -0.75 e", "1 O on 2 cations at 1.96 Å, -1.18 e", "1 O on 3 cations at 2.15 Å, -1.35 e"]}, "cell_A": [[5.042, 0.0, 0.0], [0.0, 5.157, 0.0], [0.0, 0.0, 29.1]], "fractional_positions": {"F": "0.6790 0.8569 0.7594; 0.7287 0.3317 0.7503; 0.7828 0.2025 0.2525; 0.2914 0.2701 0.2406", "O": "0.1873 0.7835 0.7561; 0.2079 0.3131 0.6933; 0.7387 0.7190 0.6770; 0.2330 0.8031 0.6695; 0.7451 0.2117 0.6656; 0.2391 0.1970 0.5961; 0.7754 0.7712 0.5878; 0.2689 0.6883 0.5859; 0.7587 0.2791 0.5831; 0.2642 0.2827 0.5040; 0.2669 0.7923 0.5012; 0.7703 0.1790 0.4996; 0.7614 0.6909 0.4975; 0.2560 0.6982 0.4167; 0.7656 0.2908 0.4166; 0.2695 0.2044 0.4137; 0.7397 0.7768 0.4058; 0.6952 0.1660 0.3374; 0.2233 0.7613 0.3321; 0.2182 0.2669 0.3250; 0.6970 0.6696 0.3070; 0.2224 0.7709 0.2457", "Hf": "0.4494 0.5847 0.7226; 0.9639 0.0046 0.7166; 0.0002 0.4853 0.6339; 0.5196 0.9763 0.6278; 0.0215 0.9962 0.5458; 0.5210 0.4974 0.5426; 0.0244 0.4815 0.4589; 0.5195 0.9801 0.4554; 0.0042 0.0098 0.3729; 0.5060 0.4869 0.3681; 0.4552 0.9961 0.2845; 0.0317 0.5086 0.2790"}}, "notes_on_the_results": {"doubts": ["Any faces with which it leaves its phase are passed over, so its faces needn't be those that it has at other thicknesses.", "No barrier towards the lower film was calculated, so this one may only rest on a shoulder on the way there.", "The bare film keeps this phase only while its symmetry is held, and the ending's energy counts from that held film."]}, "run_times": ["a crystal's r²SCAN+rVV10 relaxation in VASP, with steps from PET-MAD, 6 runs (12 atoms): 264 to 519 s each on 8 vCPUs (AMD EPYC).", "a search of the faces with the learned potential PET-MAD, 5 runs (36 to 38 atoms): 153 to 581 s each on 16 vCPUs (AMD EPYC).", "a film's r²SCAN+rVV10 relaxation in VASP, with steps from PET-MAD, 21 runs (36 to 38 atoms): 452 to 2,230 s each on 16 vCPUs (AMD EPYC, Intel Xeon).", "relaxations with the learned potential PET-MAD, 6 runs (36 to 38 atoms): 27 to 121 s each on 8 vCPUs (AMD EPYC, Intel Xeon).", "a film's single points in VASP, in r²SCAN+rVV10, r²SCAN, PBEsol and the LDA, with Bader's charges by critic2, 2 runs (36 to 38 atoms): 443 to 549 s each on 16 vCPUs (AMD EPYC, Intel Xeon).", "a film's one-shot HSE06 single point in VASP, after one in r²SCAN+rVV10, 2 runs (36 to 38 atoms): 312 to 351 s each on 16 vCPUs (AMD EPYC).", "a film's HSE06 single point in VASP, after one in r²SCAN+rVV10, 2 runs (36 to 38 atoms): 1,329 to 1,834 s each on 32 vCPUs (AMD EPYC, Intel Xeon).", "a crystal's single points in VASP, in r²SCAN+rVV10, r²SCAN, PBEsol and the LDA, with Bader's charges by critic2, 2 runs (12 atoms): 212 to 288 s each on 8 vCPUs (AMD EPYC).", "a crystal's one-shot HSE06 single point in VASP, after one in r²SCAN+rVV10, 3 runs (12 atoms): 132 to 157 s each on 8 vCPUs (AMD EPYC).", "a crystal's HSE06 single point in VASP, after one in r²SCAN+rVV10 (12 atoms): 391 s on 16 vCPUs (Intel Xeon).", "a crystal's HSE06 single point in VASP, after one in r²SCAN+rVV10, 2 runs (12 atoms): 583 to 947 s each on 32 vCPUs (AMD EPYC).", "a crystal's r²SCAN+rVV10 relaxation in VASP, with steps from PET-MAD, 3 runs (12 to 24 atoms): 415 to 482 s each on 16 vCPUs (AMD EPYC).", "a crystal's single points in VASP, in r²SCAN+rVV10, r²SCAN, PBEsol and the LDA, with Bader's charges by critic2 (12 atoms): 176 s on 16 vCPUs (AMD EPYC).", "a molecule's r²SCAN+rVV10 relaxation in VASP, and its single points in the other functionals, 2 runs (2 to 3 atoms): 457 to 496 s each on 16 vCPUs (AMD EPYC)."]}